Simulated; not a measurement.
{"formula": "Lu5Si3B", "space_group": "P6_3/mcm", "property": "phonon-limited electrical resistivity", "method": {"name": "An attempt at harmonic phonons and their coupling to the electrons by linear response in r²SCAN, without spin–orbit coupling", "program": "dft", "known_error": "In our tests, several metals that have been made had an imaginary phonon in PBEsol, and of the 48 that didn't, three had one in r²SCAN."}, "values": {"resistivity_300K_microohm_cm": null}, "structure": {"cell": {"a": 8.277, "c": 6.133}, "sites": [["Lu", "4d", "1/3", "2/3", 0], ["Lu", "6g", 0.2385, 0, 0.25], ["Si", "6g", 0.5999, 0, 0.25], ["B", "2b", 0, 0, 0]], "relaxed_in": "r²SCAN", "starting_structure": "a calculated one from the Materials Project"}, "ground_state": {"method": "r²SCAN", "program": "dft", "energy_above_hull_meV_per_atom": 157, "magnetic_order": "none"}, "notes_on_the_results": {"notes": ["No value is given. In r²SCAN it has an imaginary harmonic phonon, of 2.4i meV at Γ. The crystal may distort, or be held by its atoms' own motion, or the functional may be wrong. A mode this small can also come from too few k-points. Over the two modes of that frequency, Si has 56% of the atoms' mean square displacement and Lu 44%. That displacement is 58% along c and 42% in the plane of a and b. Of the mean square motion between Si and its nearest neighbours (Lu), 2% is along the bonds and the rest across them. The interpolated phonons have a larger imaginary one, of 2.9i meV, which may be a real instability or the interpolation's fault."]}, "run_times": {"this_property": ["r²SCAN single point, 2 runs (18 atoms): 10 s (36 k-points) and 59 s (288 k-points) on 4 vCPUs (Intel Xeon).", "r²SCAN relaxation (18 atoms, 150 k-points, 2 steps): 7 s on 16 vCPUs (Intel Xeon).", "r²SCAN DFPT electron–phonon coupling with its ground state, Boltzmann resistivity and Eliashberg equations, completed despite an imaginary phonon (18 atoms, 6×6×6 k-mesh, 2×2×2 q-mesh, 14×14×14 fine k- and q-mesh): 25 min on 60 vCPUs (AMD EPYC).", "Together these used 25 vCPU-hours."]}}